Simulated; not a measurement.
{"formula": "C12H24S4", "space_group": "P2_1", "property": "effective masses", "method": {"name": "r²SCAN+rVV10 without spin–orbit coupling or phonons, as the bare bands' conductivity masses, averaged over each edge's carriers at 300 K", "program": "The DFT code and BoltzTraP2 26.3.1"}, "notes": ["A carrier's mass is the harmonic mean over directions.", "The distance to the next band is the least at one k-point, among the states within 0.1 eV of the edge.", "Values are capped at 50 mₑ. A heavier mass is only rough, and the interpolation's noise can make it far too light.", "Coordinates of k are in the reciprocal axes of the conventional cell.", "The remaining notes are on the crystal's structure and ground state.", "In a crystal of molecules, the gap in r²SCAN+rVV10 was typically 35 to 45% narrower than by G₀W₀ in our tests."], "values": {"electron_mass_mₑ": 8.1, "electron_masses_by_direction_mₑ": {"at 32° from a": 6.3, "along b": 8.9, "at 21° from [101]": 10}, "electron_density_of_states_mass_mₑ": 10, "effective_density_of_conduction_states_at_300_K_per_cm3": 8.2e+20, "conduction_bottom_at": "near k = (0.5, 0.46, −0.52)", "distance_to_the_next_conduction_band_eV": 0.0, "hole_mass_mₑ": 11, "hole_masses_by_direction_mₑ": {"along b": 7.5, "at 2° from a": 7.7, "at 2° from the normal to the ab plane": "over 50"}, "hole_density_of_states_mass_mₑ": 11, "effective_density_of_valence_states_at_300_K_per_cm3": 9.3e+20, "valence_top_at": "zone-boundary point k = (0.5, 0.5, 0)", "distance_to_the_next_valence_band_eV": 0.0}, "structure": {"cell": {"a": 5.362, "b": 7.917, "c": 17.527, "beta": 96.63}, "sites": [["C", "2a", -0.0042, 0, 0.1895], ["C", "2a", 0.0384, 0.5124, 0.6189], ["C", "2a", 0.0321, 0.8062, 0.0808], ["C", "2a", 0.0599, 0.6638, 0.6729], ["C", "2a", 0.1719, 0.9354, 0.1338], ["C", "2a", 0.206, 0.0135, 0.4343], ["C", "2a", 0.2629, 0.6601, 0.4226], ["C", "2a", 0.3903, 0.4697, 0.1154], ["C", "2a", 0.387, 0.9186, 0.8271], ["C", "2a", 0.4568, 0.5393, 0.3109], ["C", "2a", 0.4586, 0.6858, 0.3673], ["C", "2a", 0.4601, 0.6163, 0.0662], ["H", "2a", -0.0351, 0.7034, 0.1146], ["H", "2a", 0.0159, 0.7812, 0.6414], ["H", "2a", 0.0563, 0.3959, 0.6527], ["H", "2a", 0.0657, 0.395, 0.7767], ["H", "2a", 0.0761, 0.6447, 0.3909], ["H", "2a", 0.1322, 0.3654, 0.9511], ["H", "2a", 0.1711, 0.5575, 0.8421], ["H", "2a", 0.1965, 0.5134, 0.5845], ["H", "2a", 0.2352, 0.0398, 0.0998], ["H", "2a", 0.2067, 0.1186, 0.4748], ["H", "2a", 0.2516, 0.6754, 0.7013], ["H", "2a", 0.2185, 0.9008, 0.8558], ["H", "2a", 0.2307, 0.5014, 0.1464], ["H", "2a", 0.2739, 0.53, 0.2765], ["H", "2a", 0.3032, 0.5449, 0.4563], ["H", "2a", 0.3326, 0.3606, 0.0791], ["H", "2a", 0.3375, 0.8787, 0.1664], ["H", "2a", 0.3652, 0.0324, 0.4015], ["H", "2a", 0.3559, 0.1989, 0.5998], ["H", "2a", 0.4105, 0.0731, 0.9737], ["H", "2a", 0.4222, 0.8034, 0.335], ["H", "2a", 0.4241, 0.7994, 0.7994], ["H", "2a", 0.443, 0.2127, 0.8971], ["H", "2a", 0.4941, 0.4199, 0.3416], ["S", "2a", 0.1524, 0.156, 0.2537], ["S", "2a", 0.2034, 0.7176, 0.0073], ["S", "2a", 0.2576, 0.8266, 0.4938], ["S", "2a", 0.302, 0.0741, 0.7522]], "relaxed_in": "r²SCAN+rVV10", "starting_structure": "a measured one from the Crystallography Open Database"}, "ground_state": {"method": "r²SCAN+rVV10", "program": "dft", "energy_above_hull_meV_per_atom": 67, "magnetic_order": "none"}, "notes_on_the_results": {"notes": ["Two bands meet at the conduction bottom, to within 5 meV.", "The valence band comes within 0.02 eV of its top at a point near k = (0.5, 0.46, −0.52) too.", "Holes, whose edge lies at the zone-boundary point k = (0.5, 0.5, 0): 7.55 mₑ along b, 7.74 at 2° from a and 52 at 2° from the normal to the ab plane, with a harmonic mean of 10.7. Their band comes within 0.02 eV of that edge at a point near k = (0.5, 0.46, −0.52), where the gap counts as direct. Their density-of-states mass, with all bands and valleys, is 11.1 mₑ. Two bands meet at the edge, to within 5 meV.", "The remaining notes are on the crystal's structure and ground state.", "Its volume ends 7% smaller than in the measured structure from which it began. The calculation leaves out thermal and zero-point expansion."], "on_the_method": {"known_error": "We have no test on crystals of molecules or on bands as narrow as its electrons' and holes', whose masses depend strongly on the functional, and whose real carriers often hop as small polarons."}}, "run_times": {"this_property": ["r²SCAN+rVV10 single point with band energies, 7 runs (80 atoms, 12 k-points): from 23 s (bands at 2 k-points) to 3.9 min (bands at 320 k-points) on 16 vCPUs (Intel Xeon), summing to 13 min.", "BoltzTraP2, band interpolation and Boltzmann transport (80 atoms, 12 bands, 492 irreducible k-points): 25 s on 4 vCPUs (Intel Xeon).", "Together these used 3.6 vCPU-hours."]}}